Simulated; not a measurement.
{"film": "amorphous SiO₂ with one OH group to six Si", "guest": "K", "method": "Plane-wave PAW DFT in our DFT code, at Γ, in fixed periodic cells with one added atom of the guest. Many starts were proposed by a learned potential, and r²SCAN found every structure here, with a cutoff of 330 eV, coarse grids and a held total spin. Energies are single points at those structures, with a free spin and the program's search for lower electronic states, in r²SCAN, r²SCAN+rVV10 and PBEsol at 570 eV, and in HSE06 and DD-PBE0 at 510 eV. (The cutoffs are smooth, and the program's warnings quote their upper ends, 10% higher.) Another method may prefer another site, spin or path than r²SCAN's. DD-PBE0 is PBE0 with 1/ε∞ of exact exchange, here 0.47. A full shell with a wide gap was tested for a magnetic state only in r²SCAN. There is no spin–orbit coupling, and no thermal or zero-point term. A cell's highest filled and lowest empty Kohn–Sham levels are given where they lie at the guest, shifted for its images, which can put them outside the gap.", "cells": "The film is modelled by 5 periodic cells, with no surface, which were chosen from 12 for a low energy and a wide gap. Each was built from chosen groups, with no dangling bond, by Wooten, Winer and Weaire's bond switching on our own rough springs, at a chosen 2.15 g/cm³, so its chemistry is assumed, and a deposited film has more defects. The learned potential PET-MAD-S 1.6 then relaxed each, with or without a brief anneal, and kept whichever of 60 or more local disturbances lowered it, and r²SCAN+rVV10 relaxed it to zero stress. This record uses 3 of them.", "check_against_measurements": "We found no measured energy of solution or charge level to check these against. Ten ions' bonds in silica, two silicate glasses and As₂Se₃ were a mean of 3.7% from those in X-ray absorption, and mostly too long, which missed our mark of 3%. The measured ions have compensating charges nearby, which these lack, and six are in a glass of another composition.", "known_errors": "Cells scatter by a median 0.14 eV, and in 10 trials another seed's first search moved the stablest energy by a mean of 0.15 eV (each about 6% of a typical one), and at worst by 0.65 eV. In cells four times as large, 9 energies at charge +1 moved by a mean of 0.02 eV (about 1%), 16 at +2 by 0.10 eV (2%), and 10 at higher charges by 0.25 eV (5%), and at worst by 0.53 eV. About a tenth of charged sites have a potential that is centred away from the guest, and can be further off. VASP's r²SCAN, at the same structures, differed from 21 energies of solution by a mean of 0.04 eV (1.5%). A search twice as hard found a site over 0.1 eV lower for 16 of 81 charges, and ended that much higher for 3. Real films have rarer and deeper sites, and other defects, than a few small cells do, and their density may differ.", "film_alone": {"atoms_in_a_cell": {"Si": 36, "O": 75, "H": 6}, "density_g_per_cm3": 2.2, "r²SCAN_permittivity_at_Γ_as_a_median_of_three_cells": {"static": 3.94, "optical": 2.13}, "gap_at_Γ_eV": {"r²SCAN": 6.36, "r²SCAN+rVV10": 6.23, "PBEsol": 5.64, "HSE06": 7.5, "DD-PBE0": 10.59}}, "definitions": "An energy of solution is that of moving one atom from its own crystal (bcc K, relaxed in each semilocal method on a dense mesh), or from the vacuum, to the lowest site found in a cell. Any electrons go to or from the middle of that method's gap. A real contact sets another Fermi level, and each eV higher adds the charge × 1 eV, so a negative energy needn't mean that the metal dissolves. A charge is the whole cell's, and needn't be the guest's oxidation state. Its images are corrected by Kumagai and Oba's scheme. Charges from 0 to +1 were tried. A learned potential relaxed over 100 starts in a cell, in its voids and its bonds, and at each charge r²SCAN relaxed the lowest few and some others. The guest replaces no atom, so a slow reaction with the film could end lower. A charge has values only if r²SCAN leaves no loose electron, hole or spin in the film in at least half of the cells, though the film's own bonds may take up or give a pair of electrons. A level under 0 or over the gap lies in a band. Two of the film's atoms count as bonded up to 0.33 Å over their covalent radii's sum, unless both are Si, Ge, B or P and they share two or more N, O or C neighbours. A bond is listed as broken or made only if their distance also changes by over 0.5 Å, and a metal's contacts with metals, Si or Ge aren't listed.", "stablest_charge_at_mid-gap": {"r²SCAN": "+1", "r²SCAN+rVV10": "+1", "PBEsol": "+1", "HSE06": "+1", "DD-PBE0": "+1"}, "its_mean_energy_of_solution_eV": {"from_its_crystal": {"r²SCAN": -2.73, "r²SCAN+rVV10": -2.92, "PBEsol": -2.5}, "from_the_free_atom": {"r²SCAN": -3.57, "r²SCAN+rVV10": -3.84, "PBEsol": -3.43, "HSE06": -3.65, "DD-PBE0": -4.1}}, "references'_moments_μB": {"the_free_atom": 1.0}, "methods_agree_on": {"the_sign_from_its_crystal": true, "the_sign_from_the_free_atom": true}, "by_charge": {"+1": {"mean_from_its_crystal_eV": {"r²SCAN": -2.73, "r²SCAN+rVV10": -2.92, "PBEsol": -2.5}, "mean_from_the_free_atom_eV": {"r²SCAN": -3.57, "r²SCAN+rVV10": -3.84, "PBEsol": -3.43, "HSE06": -3.65, "DD-PBE0": -4.1}, "r²SCAN_lowest_sites": {"cell 1": {"from_its_crystal_eV": -2.61, "charge_correction_in_that_eV": 0.45, "film's_bonds_changed": "none", "neighbours_Å": "O 2.74, O 2.79, O 2.81, O 3.00, O 3.04, O 3.04, O 3.18", "guest's_Bader_charge_e": 0.91, "cell's_moment_μB": 0, "atoms_within_3.6_Å_of_the_guest_xyz": "O 2.06 0.27 1.78; O -0.29 -1.72 2.18; O 1.47 -2.29 -0.69; O -0.95 2.05 -1.97; O -1.86 0.70 2.30; O 0.99 2.85 -0.41; H 0.10 -1.13 2.84; H 1.75 0.96 2.40; O -1.06 -2.88 -0.85; O -3.40 0.44 0.20; Si -0.44 3.31 -1.07; H -1.85 1.65 2.52"}, "cell 2": {"from_its_crystal_eV": -2.78, "charge_correction_in_that_eV": 0.45, "film's_bonds_changed": "none", "neighbours_Å": "O 2.65, O 2.78, O 2.88, O 2.91, O 3.15, O 3.22", "guest's_Bader_charge_e": 0.92, "cell's_moment_μB": 0, "atoms_within_3.6_Å_of_the_guest_xyz": "O 0.56 -0.81 -2.46; O -0.47 -1.52 2.28; H -0.29 -0.51 -2.82; O -2.12 1.55 -1.19; O -1.75 1.97 1.25; O 2.67 1.53 0.67; O -0.07 -3.21 0.25; O -2.46 -1.80 -1.25"}, "cell 3": {"from_its_crystal_eV": -2.79, "charge_correction_in_that_eV": 0.44, "film's_bonds_changed": "none", "neighbours_Å": "O 2.68, O 2.71, O 2.85, O 2.86, O 2.94, O 3.11, O 3.18", "guest's_Bader_charge_e": 0.91, "cell's_moment_μB": 0, "atoms_within_3.6_Å_of_the_guest_xyz": "O 2.06 -1.11 1.31; O -1.19 -2.41 -0.34; O -0.99 -1.62 2.11; O 0.25 2.74 -0.79; O -1.66 2.30 0.80; O 2.99 0.87 0.00; O -2.91 0.78 -1.01; H -0.64 -3.00 -0.88; Si -0.39 3.30 0.59; H 2.18 -1.94 1.79; Si -1.53 -2.85 1.19"}}}}, "charges_with_no_value": {"0": "In r²SCAN an electron lies in the film, away from the guest, in most or all of the cells."}, "run_times": ["the guest's starting places, by geometry alone, 3 runs: 12 to 15 s each on 4 vCPUs (AMD EPYC).", "relaxations with a learned potential, and not DFT, 12 runs (118 atoms): 4 to 45 s each on one shared H100.", "relaxations at each charge, in r²SCAN at the searches' cutoff, in our DFT code, 3 runs (118 atoms): 386 to 435 s each on 8 vCPUs (AMD EPYC).", "single points in r²SCAN, then r²SCAN+rVV10, then PBEsol, with the search for lower states, in our DFT code, 6 runs (117 to 118 atoms): 43 to 148 s each on 8 vCPUs (AMD EPYC, Intel Xeon).", "single points in HSE06, then DD-PBE0, with the search for lower states, in our DFT code, 6 runs (117 to 118 atoms): 13 to 24 s each on one H200.", "relaxations of the film with the guest taken out, in r²SCAN at the searches' cutoff, in our DFT code, 3 runs (117 atoms): 77 to 128 s each on 4 vCPUs (AMD EPYC, Intel Xeon).", "single points in r²SCAN, with the search for lower states, in our DFT code (117 atoms): 77 s on 8 vCPUs (AMD EPYC).", "the free atom in r²SCAN, in our DFT code (1 atoms): 40 s on 8 vCPUs (AMD EPYC).", "the free atom in r²SCAN+rVV10, in our DFT code (1 atoms): 37 s on 8 vCPUs (AMD EPYC).", "the free atom in PBEsol, in our DFT code (1 atoms): 19 s on 8 vCPUs (AMD EPYC).", "the free atom in HSE06, in our DFT code (1 atoms): 25 s on 8 vCPUs (AMD EPYC).", "the free atom in DD-PBE0, in our DFT code (1 atoms): 44 s on 8 vCPUs (AMD EPYC).", "the guest's own crystal, relaxed in r²SCAN, in our DFT code (1 atoms): 12 s on 8 vCPUs (AMD EPYC).", "the guest's own crystal, relaxed in r²SCAN+rVV10, in our DFT code (1 atoms): 15 s on 8 vCPUs (AMD EPYC).", "the guest's own crystal, relaxed in PBEsol, in our DFT code (1 atoms): 11 s on 8 vCPUs (AMD EPYC)."]}